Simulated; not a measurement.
{"formula": "Y2HfO5", "space_group": "Cmcm", "property": "dielectric response", "method": {"name": "r²SCAN perturbation theory, at 0 K", "program": "dft", "known_error": "In our tests against measurements, in r²SCAN, electronic permittivities under 5, in transition metals' compounds, were typically 10% off (4 crystals), and static ones under 20 were 4% off (85, mostly measured at room temperature)."}, "notes": ["The indices and the reflectance, at normal incidence, hold well below the gap and above the vibrations, and the polarisability is by Clausius and Mossotti's relation. A single permittivity is a mean over directions, and the single index and the reflectance follow from the mean electronic permittivity. The principal indices are listed lowest first, and the birefringence is their spread.", "Tensors have x along a and y in the plane of a and b, and a Born tensor is that of the atom at its site's listed position, with a row for each direction of the field. An element's sites are numbered in the structure's order.", "The listed frequencies are harmonic, at Γ and transverse, with each degenerate set given once. Stability away from Γ wasn't calculated.", "The values leave out spin–orbit coupling.", "The remaining notes are on the crystal's structure and ground state.", "The gap in r²SCAN is typically 20 to 30% too narrow, by our tests."], "caution": "The crystal's structure or ground state is in some doubt; see the notes after the results.", "structure": {"cell": {"a": 4.091, "b": 11.187, "c": 10.835}, "sites": [["Y", "8f", 0, 0.1395, 0.0662], ["Hf", "4c", 0, 0.8232, 0.25], ["O", "4c", 0, 0.2654, 0.25], ["O", "8f", 0, 0.0486, 0.6191], ["O", "8f", 0, 0.2909, 0.5875]], "relaxed_in": "r²SCAN", "starting_structure": "a calculated one from the Materials Project"}, "values": {"static_permittivity": 11.5, "electronic_permittivity": 3.57, "ionic_permittivity": 7.89, "refractive_index": 1.89, "principal_refractive_indices": [1.867, 1.895, 1.908], "birefringence": 0.04, "reflectance_below_the_gap": 0.095, "electronic_polarisability_Å3_per_formula_unit": 13.7, "static_permittivity_tensor": [[10.5, 0, 0], [0, 9.46, 0], [0, 0, 14.4]], "electronic_permittivity_tensor": [[3.49, 0, 0], [0, 3.59, 0], [0, 0, 3.64]], "born_charges_e": [{"site": "Y", "mean": 3.61, "tensor": [[3.44, 0, 0], [0, 3.9, 0.1], [0, 0.08, 3.49]]}, {"site": "Hf", "mean": 4.89, "tensor": [[4.6, 0, 0], [0, 4.32, 0], [0, 0, 5.74]]}, {"site": "O1", "mean": -2.4, "tensor": [[-3.66, 0, 0], [0, -1.52, 0], [0, 0, -2.03]]}, {"site": "O2", "mean": -2.42, "tensor": [[-0.99, 0, 0], [0, -3.27, -0.68], [0, -0.9, -2.99]]}, {"site": "O3", "mean": -2.43, "tensor": [[-2.92, 0, 0], [0, -2.03, 0.37], [0, 0.3, -2.35]]}], "infrared_active_frequencies_cm-1": [108, 125, 184, 195, 220, 228, 261, 299, 316, 364, 406, 419, 436, 484, 548, 550, 594, 704], "permittivity_that_each_adds": [0.0, 0.29, 0.0, 0.03, 0.27, 0.03, 1.6, 0.23, 1.68, 0.79, 1.73, 0.15, 0.78, 0.0, 0.05, 0.01, 0.12, 0.11], "other_optical_frequencies_cm-1": [74, 101, 112, 116, 138, 157, 173, 177, 181, 188, 194, 249, 277, 334, 348, 377, 379, 417, 425, 457, 469, 476, 502, 536, 569, 691, 715], "highest_polar_longitudinal_frequency_cm-1": 771}, "ground_state": {"method": "r²SCAN", "program": "dft", "energy_above_hull_meV_per_atom": 50, "magnetic_order": "none"}, "notes_on_the_results": {"notes": ["Of the 7.89 that the ions add to the mean permittivity, 1.73 comes from the vibration at 406 cm⁻¹ (kinetic energy 87% O and 12% Y), 1.68 from that at 316 cm⁻¹ (78% O and 14% Y) and 1.60 from that at 261 cm⁻¹ (82% O and 15% Y). The lowest vibration that adds 0.1 or more is at 125 cm⁻¹ (55% Hf and 40% Y), and adds 0.29. The polar vibrations' mean frequency, weighted by what each adds and taken over inverse squares, is 295 cm⁻¹.", "The lowest optical vibration's kinetic energy is 83% Hf and 11% O, and the highest one's 99% O.", "The structure's symmetry forbids piezoelectricity.", "The remaining notes are on the crystal's structure and ground state.", "Another structure of this formula, one from the Materials Project in space group Pnma, lies 18 meV per atom below the crystal."]}, "run_times": {"this_property": ["r²SCAN DFPT Γ-point phonons, permittivity and Born charges with their ground state (16 atoms, 48 k-points, further k-points of its own for the field's response): 43 s on 16 vCPUs (AMD EPYC)."]}}